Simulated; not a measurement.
{"material": "amorphous SiO₂/largely crystalline HfO₂ with an oxide layer of 50% Gd and 50% Ta", "family": "dipole layers between amorphous silica and largely crystalline hafnia", "design": {"dopant": "Gd", "codopant": "Ta", "share": 50}, "added_cations_1e14_per_cm2": {"Gd": 3.63, "Ta": 3.63}, "method": "Learned potentials made this structure. NEP89 quenched the two films, and PET-MAD relaxed them, and then, with every mass set to 25 u, melted the middle of the stack at 5000 K, held it at 3200 K for 4.5 ps, cooled it to 1400 K in 9 ps and then to 100 K, and relaxed it. r²SCAN in VASP at 420 eV (PAW, Γ point, dipole correction) then relaxed it for up to 12 steps, towards 0.12 eV/Å. Atoms tagged 0 stayed where the potentials put them, and those tagged 2 moved as one body. A threshold shift is the vacuum step of a blank, which is the same stack with a layer of HfO₂, less this stack's. The learned potential is poor for open 4f shells, so it melted Y in place of Gd, and only the DFT relaxation tells the two apart. There Gd is trivalent, with its 4f electrons held in the core, so their levels are left out of the gap. Our DFT code has no PAW file of Eu, Gd or Yb with 4f in the core, so VASP calculated these cells. The undoped ones are our DFT code's.", "check_against_measurements": "This method missed its check: for six elements, differences between mean shifts were 0.32 V off, where 0.25 was allowed and predicting no change gives 0.44. That supports a large change's direction, and not its size. The other quantities are unchecked. Measured with Gd alone, in other stacks: about −0.35 V from a cap of unknown dose, though +0.11 V without the gate's silicon overlayer (Caraveo-Frescas et al., Applied Physics Letters, 2012).", "limits": "There is no silicon channel, gate metal or fixed charge, and the layer was put at the interface by hand. The potentials have no explicit long-range electrostatics. PET-MAD's energies favour large dipoles more than r²SCAN's do, so it probably exaggerates differences between layers. The slab's free faces can set its gap. The melt's height is fixed by an assumed volume for each oxide, which the added thickness mostly repeats.", "note": "This is one small glass. Its step scatters from glass to glass by 0.6 to 1.2 V, depending on the layer, so only the mean of many is a prediction. A state's shares are of its weight inside VASP's PAW spheres, and another division would give other shares.", "zero_of_the_shifts": "The blank only adds HfO₂ to HfO₂, which should shift nothing, yet its vacuum step lies 0.26 ± 0.05 V from that of the stack with no layer, for an unknown cause. So the zero of these shifts is unsure by about that much, and those from the blank were mostly more negative than the measured ones. This layer's mean shift is negative from the blank and positive from the stack with no layer, so the calculation doesn't show which way it moves a threshold.", "threshold_shift_of_all_cells_V": {"mean": -0.164, "standard_error": 0.07, "cells": 128, "mean_from_the_stack_with_no_layer": 0.1}, "r2SCAN": {"vacuum_step_hafnia_less_silica_eV": -2.203, "slab_gap_eV": 3.355, "highest_filled_state_shares": {"O": 0.91, "Si": 0.0, "Hf": 0.06, "Gd": 0.02, "Ta": 0.01}, "lowest_empty_state_shares": {"O": 0.15, "Si": 0.0, "Hf": 0.85, "Gd": 0.0, "Ta": 0.0}, "threshold_shift_V": 1.235, "largest_force_left_eV_per_angstrom": 0.105, "dopants": {"Gd": {"effective_coordination_number": 5.97, "oxygen_bond_angstrom": 2.335, "share_of_its_oxygens_on_Si": 0.44, "share_of_its_oxygens_on_Hf": 0.61}, "Ta": {"effective_coordination_number": 4.6, "oxygen_bond_angstrom": 1.918, "share_of_its_oxygens_on_Si": 0.24, "share_of_its_oxygens_on_Hf": 0.53}}, "Si_O_Si_bridges": 42, "oxygens_on_one_Si": 12, "O_O_bonds": 0}, "structure_from_the_learned_potentials": {"cell_angstrom": [10.5, 10.5, 30.0], "elements": "O O O Si O O Si O O Si Si Si O O Si Si O Si O Si O Si Si Si O O Si O Si O O O Si Si O O Si O O Si O O Si O O O O O O O O O O Si O Si Si O O Si O O O O O O O O Si O O O O Hf Hf O O O O O O O O Hf Hf O O Hf O O O Hf O O O O Hf Hf O O O O Hf O Hf O O O Hf O Hf Hf O O O O O Hf Hf Hf O O O Hf Hf O O Hf O Hf O O O Hf O Hf O O O O Hf O Hf O O O Gd O O Ta O O O O O O Gd Gd Gd O O Ta Ta Ta O O O O", "tags": "011011110011110001000010000011011101011110111101000011001110011110001010212112212221211212111111112222111222212212111221122122111222221121122211111111111111111111111111", "positions_angstrom": [[9.99, 1.163, 5.567], [6.674, 6.666, 12.48], [5.532, 4.42, 12.109], [6.334, 0.602, 7.357], [10.38, 8.201, 9.504], [2.126, 4.006, 14.856], [7.009, 5.126, 12.159], [0.318, 9.376, 11.789], [8.33, 4.993, 8.06], [7.31, 4.896, 9.324], [10.491, 1.873, 9.554], [5.619, 7.535, 9.943], [8.368, 9.242, 10.609], [10.41, 3.152, 10.558], [10.016, 8.405, 7.948], [2.273, 7.023, 7.177], [2.165, 5.665, 6.279], [9.404, 6.039, 13.063], [5.89, 4.426, 8.644], [10.462, 2.546, 6.356], [2.137, 4.033, 8.349], [7.879, 7.685, 6.134], [4.282, 5.345, 11.62], [8.198, 4.75, 6.443], [9.816, 9.944, 7.447], [5.176, 10.099, 6.805], [4.969, 8.501, 7.027], [7.59, 0.715, 6.339], [4.415, 9.315, 11.904], [6.864, 6.543, 9.616], [8.616, 7.689, 7.572], [3.513, 4.484, 10.481], [0.72, 4.177, 11.548], [9.724, 8.435, 10.966], [2.608, 6.528, 8.702], [7.713, 4.436, 10.783], [9.007, 10.452, 6.122], [1.873, 3.256, 12.242], [3.458, 5.82, 12.944], [7.863, 0.187, 10.083], [1.734, 0.681, 12.926], [3.49, 7.952, 6.583], [3.535, 7.103, 13.949], [9.448, 7.062, 11.762], [9.119, 1.088, 9.701], [4.385, 8.285, 13.19], [8.546, 9.016, 5.37], [0.129, 4.995, 12.812], [6.987, 0.029, 8.722], [0.841, 7.789, 7.227], [8.214, 6.169, 5.6], [1.482, 3.083, 5.996], [4.507, 6.686, 10.75], [3.721, 9.224, 18.994], [6.249, 7.796, 6.289], [5.566, 3.624, 7.245], [2.395, 5.14, 9.5], [8.221, 4.879, 13.194], [1.178, 0.886, 10.183], [2.477, 4.132, 6.764], [10.492, 2.224, 7.939], [7.181, 0.952, 11.324], [2.944, 9.586, 11.24], [5.624, 8.877, 10.909], [0.702, 5.948, 16.8], [5.664, 2.043, 7.557], [4.088, 3.887, 6.616], [4.992, 8.235, 8.616], [1.553, 10.431, 11.464], [6.736, 4.058, 6.196], [1.159, 5.343, 10.509], [9.41, 3.754, 6.013], [3.514, 0.399, 22.616], [8.901, 0.338, 20.568], [2.101, 5.656, 23.101], [10.057, 5.788, 20.777], [7.539, 9.153, 21.018], [8.722, 2.157, 24.58], [8.724, 9.153, 24.582], [4.093, 5.596, 20.479], [0.986, 0.406, 22.815], [6.237, 3.908, 22.816], [0.664, 9.157, 24.627], [6.276, 10.116, 17.022], [10.018, 0.406, 24.208], [10.161, 1.834, 20.88], [2.103, 7.664, 14.432], [2.102, 9.156, 23.101], [4.813, 1.394, 16.839], [8.723, 5.658, 24.583], [0.807, 0.653, 17.818], [6.871, 2.644, 18.924], [9.722, 0.604, 15.48], [5.773, 6.857, 18.603], [7.118, 6.21, 16.099], [6.273, 0.517, 18.957], [5.456, 6.953, 20.48], [2.826, 0.918, 17.197], [8.765, 7.4, 22.623], [3.472, 9.154, 24.574], [8.766, 0.401, 22.624], [0.664, 2.157, 24.628], [0.231, 9.261, 18.513], [4.592, 8.923, 20.36], [1.584, 4.203, 16.73], [6.238, 0.408, 22.815], [3.512, 3.903, 22.618], [0.984, 3.906, 22.813], [4.765, 7.406, 24.202], [4.644, 9.047, 17.668], [7.354, 9.157, 23.108], [2.1, 2.157, 23.1], [1.598, 3.949, 19.907], [5.912, 2.156, 24.629], [8.662, 3.426, 19.186], [7.5, 1.828, 17.015], [3.301, 5.4, 17.572], [4.765, 0.405, 24.201], [10.018, 3.905, 24.207], [10.189, 3.806, 20.489], [4.685, 2.473, 20.218], [0.987, 7.405, 22.814], [6.239, 7.408, 22.817], [3.562, 4.036, 19.344], [4.765, 3.906, 24.202], [5.912, 5.656, 24.63], [4.422, 6.821, 15.335], [5.448, 5.674, 16.982], [0.283, 8.592, 16.606], [7.352, 2.157, 23.107], [3.47, 2.154, 24.571], [3.472, 5.657, 24.572], [0.665, 5.655, 24.627], [10.018, 7.405, 24.207], [5.648, 4.108, 18.414], [8.92, 7.356, 20.546], [3.514, 7.402, 22.616], [2.624, 9.699, 16.19], [9.339, 7.717, 18.637], [8.763, 3.904, 22.624], [7.353, 5.657, 23.109], [5.912, 9.158, 24.629], [5.224, 0.653, 20.614], [7.263, 6.127, 20.928], [7.524, 8.79, 16.404], [7.177, 1.744, 20.906], [9.163, 6.98, 16.574], [5.988, 0.118, 15.068], [10.209, 9.225, 20.542], [2.456, 2.442, 13.863], [9.032, 0.152, 18.517], [7.715, 9.477, 13.364], [10.377, 3.116, 16.879], [2.252, 8.511, 18.793], [1.867, 1.468, 15.377], [7.115, 2.136, 14.015], [2.398, 7.452, 16.68], [1.006, 9.81, 14.796], [6.832, 7.706, 14.388], [9.244, 6.992, 14.349], [4.931, 0.187, 12.57], [5.745, 2.259, 15.362], [9.556, 1.454, 17.041], [6.734, 0.472, 13.12], [4.288, 2.305, 14.086], [2.735, 2.878, 17.762], [3.459, 0.325, 19.205], [5.578, 4.01, 15.771]]}, "structure_after_r2SCAN": {"cell_angstrom": [10.5, 10.5, 30.0], "elements": "O O O Si O O Si O O Si Si Si O O Si Si O Si O Si O Si Si Si O O Si O Si O O O Si Si O O Si O O Si O O Si O O O O O O O O O O Si O Si Si O O Si O O O O O O O O Si O O O O Hf Hf O O O O O O O O Hf Hf O O Hf O O O Hf O O O O Hf Hf O O O O Hf O Hf O O O Hf O Hf Hf O O O O O Hf Hf Hf O O O Hf Hf O O Hf O Hf O O O Hf O Hf O O O O Hf O Hf O O O Gd O O Ta O O O O O O Gd Gd Gd O O Ta Ta Ta O O O O", "tags": "011011110011110001000010000011011101011110111101000011001110011110001010212112212221211212111111112222111222212212111221122122111222221121122211111111111111111111111111", "positions_angstrom": [[9.99, 1.163, 5.567], [6.593, 6.59, 12.412], [5.44, 4.347, 12.133], [6.334, 0.602, 7.357], [10.352, 8.219, 9.51], [1.967, 4.002, 14.81], [6.922, 5.036, 12.155], [0.209, 9.351, 11.813], [8.33, 4.993, 8.06], [7.31, 4.896, 9.324], [10.45, 1.87, 9.54], [5.601, 7.497, 9.936], [8.298, 9.239, 10.604], [10.344, 3.168, 10.515], [10.016, 8.405, 7.948], [2.273, 7.023, 7.177], [2.165, 5.665, 6.279], [9.267, 6.034, 13.014], [5.89, 4.426, 8.644], [10.462, 2.546, 6.356], [2.137, 4.033, 8.349], [7.879, 7.685, 6.134], [4.216, 5.287, 11.6], [8.198, 4.75, 6.443], [9.816, 9.944, 7.447], [5.176, 10.099, 6.805], [4.969, 8.501, 7.027], [7.59, 0.715, 6.339], [4.287, 9.269, 11.857], [6.875, 6.541, 9.61], [8.616, 7.689, 7.572], [3.437, 4.432, 10.474], [0.63, 4.205, 11.502], [9.639, 8.414, 10.947], [2.608, 6.528, 8.702], [7.65, 4.385, 10.783], [9.007, 10.452, 6.122], [1.763, 3.267, 12.196], [3.329, 5.788, 12.871], [7.821, 0.195, 10.09], [1.604, 0.652, 12.874], [3.49, 7.952, 6.583], [3.292, 7.074, 13.861], [9.336, 7.03, 11.697], [9.077, 1.097, 9.725], [4.234, 8.233, 13.149], [8.546, 9.016, 5.37], [0.013, 5.013, 12.76], [6.987, 0.029, 8.722], [0.841, 7.789, 7.227], [8.214, 6.169, 5.6], [1.482, 3.083, 5.996], [4.498, 6.596, 10.699], [3.285, 9.143, 18.882], [6.249, 7.796, 6.289], [5.566, 3.624, 7.245], [2.358, 5.142, 9.492], [8.13, 4.825, 13.203], [1.114, 0.855, 10.16], [2.477, 4.132, 6.764], [10.492, 2.224, 7.939], [7.087, 0.953, 11.308], [2.818, 9.511, 11.188], [5.538, 8.823, 10.925], [0.385, 5.853, 16.674], [5.664, 2.043, 7.557], [4.088, 3.887, 6.616], [4.992, 8.235, 8.616], [1.454, 10.389, 11.43], [6.736, 4.058, 6.196], [1.099, 5.368, 10.472], [9.41, 3.754, 6.013], [3.0, 0.274, 22.431], [8.441, 0.228, 20.408], [1.587, 5.531, 22.916], [9.615, 5.654, 20.642], [7.052, 9.026, 20.85], [8.208, 2.032, 24.395], [8.21, 9.028, 24.396], [3.696, 5.543, 20.355], [0.472, 0.281, 22.63], [5.723, 3.782, 22.631], [0.15, 9.032, 24.442], [5.877, 10.0, 16.949], [9.504, 0.28, 24.023], [9.721, 1.708, 20.751], [1.844, 7.652, 14.263], [1.588, 9.031, 22.916], [4.44, 1.27, 16.752], [8.209, 5.532, 24.398], [0.415, 0.589, 17.737], [6.429, 2.56, 18.828], [9.339, 0.594, 15.394], [5.418, 6.8, 18.474], [6.757, 6.108, 15.963], [5.896, 0.406, 18.848], [5.057, 6.889, 20.33], [2.443, 0.871, 17.074], [8.251, 7.275, 22.438], [2.958, 9.029, 24.389], [8.252, 0.276, 22.44], [0.149, 2.032, 24.444], [-0.193, 9.19, 18.387], [4.16, 8.837, 20.245], [1.281, 4.124, 16.627], [5.724, 0.283, 22.63], [2.998, 3.778, 22.432], [0.47, 3.781, 22.628], [4.251, 7.281, 24.017], [4.209, 8.944, 17.56], [6.84, 9.032, 22.923], [1.586, 2.032, 22.915], [1.199, 3.85, 19.817], [5.397, 2.031, 24.444], [8.25, 3.275, 19.063], [7.091, 1.794, 16.926], [2.945, 5.307, 17.504], [4.251, 0.28, 24.016], [9.504, 3.78, 24.022], [9.793, 3.674, 20.363], [4.308, 2.368, 20.059], [0.473, 7.28, 22.63], [5.725, 7.282, 22.632], [3.194, 3.964, 19.243], [4.251, 3.781, 24.017], [5.398, 5.531, 24.445], [4.085, 6.775, 15.293], [5.087, 5.615, 16.866], [-0.095, 8.521, 16.507], [6.838, 2.032, 22.922], [2.956, 2.029, 24.386], [2.958, 5.532, 24.387], [0.151, 5.53, 24.442], [9.504, 7.28, 24.022], [5.258, 4.06, 18.341], [8.494, 7.219, 20.395], [3.0, 7.277, 22.431], [2.208, 9.661, 16.086], [8.974, 7.608, 18.526], [8.249, 3.779, 22.44], [6.839, 5.532, 22.924], [5.398, 9.033, 24.444], [4.792, 0.534, 20.467], [6.825, 6.004, 20.775], [7.135, 8.689, 16.372], [6.737, 1.64, 20.779], [8.834, 6.811, 16.478], [5.735, 0.055, 14.999], [9.739, 9.133, 20.414], [2.253, 2.412, 13.816], [8.628, 0.064, 18.379], [7.568, 9.484, 13.346], [10.037, 3.09, 16.802], [1.811, 8.452, 18.708], [1.52, 1.479, 15.316], [6.888, 2.123, 14.017], [2.043, 7.396, 16.562], [0.59, 9.759, 14.647], [6.546, 7.705, 14.294], [9.056, 7.025, 14.266], [4.779, 0.161, 12.495], [5.507, 2.182, 15.364], [9.2, 1.431, 16.968], [6.57, 0.47, 13.083], [4.069, 2.21, 14.035], [2.367, 2.795, 17.707], [3.068, 0.248, 19.09], [5.219, 3.932, 15.726]]}, "run_times": ["melt and quench of 2 cells with the learned potential PET-MAD, 64 runs (168 atoms): 2,312 to 5,656 s each on 4 vCPUs (AMD EPYC, Intel Xeon).", "r²SCAN relaxation in VASP, 128 runs (168 atoms): 1,260 to 5,704 s each on 16 vCPUs (AMD EPYC, Intel Xeon).", "HSE06 single point in VASP, 4 runs (168 atoms): 2,047 to 4,325 s each on 16 vCPUs (AMD EPYC)."]}